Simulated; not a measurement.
{"material": "amorphous Ti₀.₆Ca₀.₄O₁.₆ on monolayer WSe₂", "family": "amorphous insulators on monolayer channels", "design": {"channel": "WSe2", "host": "Ti", "guest": "Ca", "share": 0.4, "nitrogen": 0}, "what": "one periodic stack of amorphous Ti₀.₆Ca₀.₄O₁.₆ and monolayer WSe₂, with two interfaces", "formula": "Ca20Ti30W12H8O84Se24", "method": "A stack is periodic, with one perfect trigonal prismatic sheet of 12 formula units between the two faces of a film of the insulator. The film was melted and quenched alone by the learned potential PET-MAD, with every mass set to 25 u, and four hydrogens on each face, which extra anions balance (two H₂O in an oxide). Restraints kept it within 21 Å, the anions apart, and each hydrogen on an anion near its face. That potential, with D3's dispersion, laid the sheet on the film and set the stack's height. Then r²SCAN+rVV10 relaxed its atoms for up to about eight steps at Γ, and r²SCAN at one other k-point lined up the sheet and the film's middle by the potentials at their atoms. The insulator's edges are medians over 6 cells of the glass alone, which PET-MAD quenched and r²SCAN relaxed. They are from PBE0 with 1/ε∞ of exact exchange, in one snapshot of PET-MAD's zero-point and 300 K vibrations. The sheet is cut from the 2H crystal, as r²SCAN+rVV10 relaxes that. Its edges are the free sheet's in HSE06, each moved as spin–orbit coupling moves r²SCAN's. The code is our DFT code, but for the crystal, the spin–orbit shifts and the glass's ε∞, which are VASP's.", "check_against_measurements": {"summary": "This method failed its check, against 20 barriers for holes by photoemission on MoS₂ and WS₂ of one or more layers. A change of insulator was 1.31 eV off (root mean square), where 0.5 was allowed and predicting no change gives 1.28. The values were 1.0 eV off, and the worst, one each of TiO₂ and ZnO, 2.5 eV. Three changes of channel on silica were 0.95 eV off, against 0.57. Six conduction edges by internal photoemission were from 0.4 eV too low to 1.4 eV too high. These figures are from before hydrogen was tethered to the anions in the melt. The channel's gap, which the barrier for electrons subtracts, is unchecked, as are the density, the permittivity and the bonds.", "properties": {}}, "caveats": ["The barriers rest on the dipoles of the film's faces, which the potential and the assumed amount of hydrogen set, and the standard errors leave that out. The potential feels no long-range field, and nothing keeps a film unpolarised. So a stack's barriers are for the film's middle, between faces whose own can differ by 2 eV. An insulator that is grown on a sheet may meet it quite differently, and its screening of the sheet's gap isn't included.", "A stack has a gap if r²SCAN gives it over 0.3 eV at its one k-point. The others are averaged in, and the mean is unsound if they are the majority.", "By our own rule, a cell is partly crystallised if its cations' strongest Bragg peak is over half a perfect crystal's. Glassy ones have 0.15 to 0.4 of it, and some lie between.", "The hybrid's gaps of these glasses can miss those of real films by about 2 eV either way. Silica's is 9.9 eV against a measured 8.9 (Afanas'ev and Stesmans, 2000).", "The quick quench leaves defects in some films, such as molecules of water, or silicon with under four anions."], "this_stack": {"electron_barrier_ev": 1.443, "hole_barrier_ev": 2.282, "r2scan_gap_at_one_k_point_ev": 2.244}, "mean_of_all_stacks": {"electron_barrier_ev": 1.178, "hole_barrier_ev": 2.547, "percent_with_a_gap": 100.0}, "partly_crystallised": false, "strongest_bragg_peak_of_the_cations": 0.206, "closest_pair_across_without_hydrogen": {"atoms": "Se–O", "angstrom": 3.0}, "hydrogens_on_no_anion": 0, "quench_ps": 15.3, "structure_from_learned_potential": {"lattice_angstrom": [[11.424, 0.0, 0.0], [-5.712, 9.894, 0.0], [0.0, 0.0, 24.335]], "sites_fractional": [["W", 0.1684, 0.6285, 0.0663], ["Se", 0.8361, 0.2963, 0.9975], ["Se", 0.8358, 0.2967, 0.1344], ["W", 0.3361, 0.9658, 0.0663], ["Se", 0.0031, 0.6295, 0.9979], ["Se", 0.0019, 0.6298, 0.1343], ["W", 0.17, 0.13, 0.0657], ["Se", 0.8367, 0.7963, 0.9969], ["Se", 0.8372, 0.7959, 0.1337], ["W", 0.3351, 0.4625, 0.0657], ["Se", 0.0029, 0.1299, 0.9974], ["Se", 0.0021, 0.1283, 0.1336], ["W", 0.5032, 0.7959, 0.066], ["Se", 0.1682, 0.4621, 0.9979], ["Se", 0.169, 0.4628, 0.1345], ["W", 0.5019, 0.2967, 0.0661], ["Se", 0.1702, 0.9641, 0.9971], ["Se", 0.1687, 0.9636, 0.1344], ["W", 0.6709, 0.6299, 0.0655], ["Se", 0.336, 0.2971, 0.9972], ["Se", 0.3352, 0.2969, 0.1346], ["W", 0.8372, 0.9619, 0.0658], ["Se", 0.5032, 0.6294, 0.9977], ["Se", 0.5034, 0.6292, 0.133], ["W", 0.6687, 0.131, 0.0659], ["Se", 0.3363, 0.7977, 0.9991], ["Se", 0.3361, 0.7971, 0.1342], ["W", 0.8354, 0.4629, 0.0659], ["Se", 0.5025, 0.1308, 0.9978], ["Se", 0.5031, 0.1312, 0.1348], ["W", 0.0033, 0.7971, 0.0655], ["Se", 0.6687, 0.4624, 0.9974], ["Se", 0.6697, 0.4635, 0.1342], ["W", 0.0025, 0.2964, 0.0662], ["Se", 0.6703, 0.9622, 0.999], ["Se", 0.6697, 0.9642, 0.1333], ["O", 0.3728, 0.0801, 0.3863], ["O", 0.565, 0.334, 0.7277], ["Ti", 0.8377, 0.4038, 0.4232], ["O", 0.4506, 0.1591, 0.6179], ["Ti", 0.6054, 0.3592, 0.6492], ["O", 0.4028, 0.8291, 0.6868], ["Ti", 0.1496, 0.997, 0.7017], ["Ca", 0.6092, 0.8456, 0.6737], ["O", 0.6453, 0.525, 0.4711], ["O", 0.3331, 0.0187, 0.7098], ["Ti", 0.0935, 0.697, 0.4354], ["O", 0.9154, 0.1559, 0.6492], ["O", 0.1726, 0.3733, 0.6993], ["O", 0.6096, 0.6525, 0.8462], ["Ca", 0.4468, 0.5373, 0.4612], ["O", 0.2066, 0.1641, 0.6467], ["O", 0.4088, 0.3648, 0.5363], ["O", 0.638, 0.3569, 0.5613], ["O", 0.0078, 0.8681, 0.8579], ["O", 0.8119, 0.2681, 0.3619], ["O", 0.4985, 0.6877, 0.2617], ["O", 0.2153, 0.3752, 0.4617], ["O", 0.19, 0.1481, 0.752], ["O", 0.8082, 0.9714, 0.8468], ["O", 0.2395, 0.7992, 0.3948], ["Ti", 0.8052, 0.2131, 0.6232], ["Ti", 0.8656, 0.1229, 0.5031], ["O", 0.7803, 0.5137, 0.3791], ["Ti", 0.4333, 0.9838, 0.6538], ["Ti", 0.5499, 0.344, 0.4968], ["O", 0.9703, 0.1922, 0.7643], ["O", 0.5852, 0.2201, 0.8198], ["O", 0.2812, 0.5022, 0.5808], ["O", 0.8123, 0.4319, 0.2689], ["O", 0.031, 0.2112, 0.5385], ["O", 0.7489, 0.5279, 0.6491], ["O", 0.4384, 0.95, 0.4613], ["Ti", 0.1527, 0.1964, 0.4844], ["O", 0.9208, 0.3907, 0.6123], ["O", 0.4181, 0.1478, 0.502], ["Ti", 0.6991, 0.4488, 0.3099], ["Ca", 0.1151, 0.4492, 0.7807], ["Ti", 0.6743, 0.2462, 0.7508], ["O", 0.8564, 0.5957, 0.8721], ["Ti", 0.1763, 0.2997, 0.3082], ["O", 0.3598, 0.9614, 0.8304], ["Ti", 0.3326, 0.2122, 0.5924], ["O", 0.5422, 0.2848, 0.3253], ["Ti", 0.6671, 0.8253, 0.8177], ["O", 0.1968, 0.1602, 0.3287], ["Ti", 0.7026, 0.737, 0.2892], ["O", 0.5596, 0.6539, 0.5459], ["Ca", 0.9869, 0.4213, 0.2986], ["O", 0.7113, 0.2732, 0.6727], ["O", 0.1672, 0.8456, 0.4956], ["O", 0.1205, 0.5994, 0.7207], ["O", 0.3724, 0.4089, 0.326], ["O", 0.1172, 0.6741, 0.8292], ["O", 0.3215, 0.5549, 0.8931], ["O", 0.6031, 0.7128, 0.3525], ["Ca", 0.8421, 0.757, 0.7007], ["O", 0.1009, 0.8878, 0.6294], ["Ti", 0.8874, 0.166, 0.3889], ["O", 0.5353, 0.7753, 0.4524], ["O", 0.702, 0.8104, 0.7479], ["Ca", 0.0279, 0.0656, 0.8214], ["Ti", 0.1647, 0.8222, 0.5741], ["O", 0.8824, 0.7988, 0.3132], ["O", 0.8105, 0.9583, 0.5323], ["O", 0.8501, 0.6152, 0.7662], ["Ca", 0.2538, 0.806, 0.7536], ["O", 0.7713, 0.8097, 0.6204], ["Ca", 0.0819, 0.4388, 0.5455], ["O", 0.9845, 0.7609, 0.4109], ["Ti", 0.3021, 0.013, 0.4568], ["Ca", 0.3826, 0.4167, 0.722], ["Ti", 0.3842, 0.2414, 0.3636], ["O", 0.4271, 0.3803, 0.8216], ["O", 0.7736, 0.1799, 0.5473], ["O", 0.1777, 0.5978, 0.4731], ["Ti", 0.7396, 0.7781, 0.5501], ["Ti", 0.0562, 0.1938, 0.7049], ["O", 0.6085, 0.0353, 0.6305], ["Ti", 0.6738, 0.8654, 0.4038], ["Ti", 0.8151, 0.6595, 0.4491], ["O", 0.8305, 0.0108, 0.3523], ["Ti", 0.1396, 0.4677, 0.4225], ["O", 0.9086, 0.5512, 0.4735], ["O", 0.651, 0.0898, 0.8905], ["O", 0.4684, 0.6131, 0.6595], ["O", 0.1872, 0.1109, 0.5435], ["O", 0.0779, 0.8541, 0.7538], ["O", 0.7388, 0.0597, 0.4392], ["Ti", 0.4411, 0.5239, 0.5952], ["O", 0.952, 0.3319, 0.4549], ["O", 0.666, 0.5703, 0.271], ["Ti", 0.5363, 0.0256, 0.8272], ["O", 0.0416, 0.246, 0.2532], ["O", 0.4529, 0.3821, 0.6368], ["O", 0.4343, 0.334, 0.4247], ["Ca", 0.0064, 0.963, 0.3806], ["O", 0.0704, 0.3104, 0.362], ["O", 0.3461, 0.9007, 0.5882], ["Ca", 0.3768, 0.1679, 0.791], ["O", 0.6717, 0.2939, 0.4523], ["Ti", 0.4031, 0.8065, 0.4163], ["Ca", 0.2573, 0.603, 0.6587], ["O", 0.0914, 0.6487, 0.5858], ["O", 0.5172, 0.8488, 0.8336], ["O", 0.7546, 0.8786, 0.2399], ["O", 0.6305, 0.0667, 0.7597], ["Ca", 0.6652, 0.4777, 0.8213], ["O", 0.0691, 0.2837, 0.86], ["O", 0.3502, 0.5601, 0.7804], ["O", 0.5285, 0.8979, 0.3661], ["Ca", 0.5851, 0.1199, 0.385], ["Ti", 0.419, 0.5328, 0.8412], ["O", 0.2259, 0.4948, 0.2864], ["O", 0.8563, 0.7221, 0.5253], ["O", 0.8416, 0.3513, 0.7744], ["O", 0.9868, 0.1175, 0.4429], ["O", 0.1864, 0.0817, 0.4393], ["Ca", 0.854, 0.5343, 0.5659], ["Ti", 0.9865, 0.7136, 0.8149], ["O", 0.9834, 0.9894, 0.6949], ["O", 0.0354, 0.533, 0.3842], ["Ca", 0.9973, 0.0252, 0.5998], ["Ca", 0.849, 0.1946, 0.8381], ["Ca", 0.3071, 0.7379, 0.8777], ["O", 0.3259, 0.5999, 0.3888], ["Ca", 0.9134, 0.5003, 0.6973], ["Ca", 0.5456, 0.0674, 0.5391], ["O", 0.7835, 0.8032, 0.4336], ["Ti", 0.3866, 0.5744, 0.3199], ["H", 0.9767, 0.1508, 0.2496], ["H", 0.6896, 0.9084, 0.2365], ["H", 0.4717, 0.6604, 0.224], ["H", 0.9026, 0.7305, 0.3256], ["H", 0.8939, 0.5939, 0.9073], ["H", 0.9488, 0.8358, 0.8894], ["H", 0.1246, 0.334, 0.8907], ["H", 0.6594, 0.018, 0.9076]]}, "structure_after_r2scan": {"lattice_angstrom": [[11.424, 0.0, 0.0], [-5.712, 9.894, 0.0], [0.0, 0.0, 24.335]], "sites_fractional": [["W", 0.1566, 0.5834, 0.067], ["Se", 0.8254, 0.2524, 0.9983], ["Se", 0.8234, 0.2508, 0.1357], ["W", 0.3239, 0.9199, 0.0675], ["Se", 0.9905, 0.5845, 0.9987], ["Se", 0.9904, 0.5844, 0.1358], ["W", 0.1571, 0.0847, 0.0668], ["Se", 0.8246, 0.7514, 0.9977], ["Se", 0.8244, 0.7517, 0.1356], ["W", 0.3235, 0.4181, 0.0665], ["Se", 0.9909, 0.0851, 0.9979], ["Se", 0.9896, 0.0831, 0.1353], ["W", 0.4912, 0.7506, 0.0662], ["Se", 0.1566, 0.4172, 0.9984], ["Se", 0.1574, 0.4182, 0.1358], ["W", 0.4906, 0.2519, 0.0669], ["Se", 0.1576, 0.9184, 0.9982], ["Se", 0.1568, 0.9185, 0.1359], ["W", 0.6587, 0.5847, 0.0667], ["Se", 0.3237, 0.2516, 0.9979], ["Se", 0.3235, 0.2517, 0.1356], ["W", 0.8241, 0.9175, 0.0665], ["Se", 0.4917, 0.5837, 0.9979], ["Se", 0.4913, 0.584, 0.1346], ["W", 0.6567, 0.0855, 0.0661], ["Se", 0.3237, 0.7526, 0.9995], ["Se", 0.3244, 0.7511, 0.1352], ["W", 0.8236, 0.4177, 0.0671], ["Se", 0.4893, 0.0853, 0.9982], ["Se", 0.4914, 0.0859, 0.1358], ["W", 0.9909, 0.7519, 0.0669], ["Se", 0.6573, 0.4176, 0.9979], ["Se", 0.6576, 0.4181, 0.1358], ["W", 0.9909, 0.2514, 0.0672], ["Se", 0.6575, 0.9178, 0.998], ["Se", 0.6567, 0.9186, 0.134], ["O", 0.3758, 0.0933, 0.3846], ["O", 0.5678, 0.3452, 0.7277], ["Ti", 0.838, 0.4161, 0.4208], ["O", 0.4546, 0.1747, 0.6189], ["Ti", 0.6085, 0.3715, 0.6493], ["O", 0.4022, 0.841, 0.6852], ["Ti", 0.1475, 0.0016, 0.7021], ["Ca", 0.611, 0.8619, 0.6771], ["O", 0.6533, 0.5385, 0.4685], ["O", 0.3323, 0.0285, 0.7091], ["Ti", 0.0958, 0.7063, 0.434], ["O", 0.9196, 0.1694, 0.6502], ["O", 0.1759, 0.3814, 0.703], ["O", 0.6107, 0.6613, 0.8492], ["Ca", 0.4539, 0.55, 0.4582], ["O", 0.21, 0.1789, 0.6484], ["O", 0.416, 0.3804, 0.5352], ["O", 0.6417, 0.3684, 0.5604], ["O", 0.0016, 0.874, 0.8556], ["O", 0.8167, 0.2785, 0.3612], ["O", 0.5059, 0.7022, 0.2605], ["O", 0.221, 0.3896, 0.4605], ["O", 0.1835, 0.1475, 0.7541], ["O", 0.8103, 0.9819, 0.8496], ["O", 0.2453, 0.8203, 0.3967], ["Ti", 0.8094, 0.2249, 0.6234], ["Ti", 0.8699, 0.1348, 0.5019], ["O", 0.7885, 0.5123, 0.3703], ["Ti", 0.4352, 0.9971, 0.6528], ["Ti", 0.5516, 0.3545, 0.4961], ["O", 0.9702, 0.1961, 0.7666], ["O", 0.5889, 0.2323, 0.8202], ["O", 0.2798, 0.5076, 0.5807], ["O", 0.8088, 0.4267, 0.2619], ["O", 0.0367, 0.2236, 0.5369], ["O", 0.7531, 0.5402, 0.6489], ["O", 0.448, 0.9662, 0.4601], ["Ti", 0.1602, 0.2105, 0.4835], ["O", 0.9252, 0.4034, 0.6125], ["O", 0.4225, 0.1605, 0.4992], ["Ti", 0.7013, 0.4522, 0.3034], ["Ca", 0.1163, 0.4594, 0.781], ["Ti", 0.6771, 0.257, 0.7506], ["O", 0.8587, 0.6, 0.8721], ["Ti", 0.1804, 0.3132, 0.3068], ["O", 0.3615, 0.9726, 0.8297], ["Ti", 0.3351, 0.2279, 0.5946], ["O", 0.542, 0.2936, 0.3221], ["Ti", 0.6697, 0.8349, 0.8206], ["O", 0.2004, 0.1742, 0.3294], ["Ti", 0.7069, 0.7443, 0.288], ["O", 0.5606, 0.667, 0.5443], ["Ca", 0.9877, 0.4317, 0.2972], ["O", 0.7154, 0.2867, 0.6728], ["O", 0.1702, 0.8564, 0.4955], ["O", 0.1227, 0.609, 0.7203], ["O", 0.3758, 0.4233, 0.3251], ["O", 0.12, 0.6843, 0.8286], ["O", 0.3226, 0.5621, 0.8962], ["O", 0.6087, 0.7238, 0.3519], ["Ca", 0.8418, 0.7671, 0.7021], ["O", 0.1061, 0.9019, 0.6274], ["Ti", 0.8922, 0.1773, 0.3881], ["O", 0.538, 0.7871, 0.451], ["O", 0.7022, 0.819, 0.7503], ["Ca", 0.0337, 0.0834, 0.8276], ["Ti", 0.1698, 0.8349, 0.5728], ["O", 0.882, 0.7987, 0.3162], ["O", 0.8155, 0.9716, 0.5334], ["O", 0.8475, 0.6215, 0.7666], ["Ca", 0.2564, 0.816, 0.7532], ["O", 0.7654, 0.8212, 0.6234], ["Ca", 0.0826, 0.4481, 0.5435], ["O", 0.9841, 0.7709, 0.4124], ["Ti", 0.3056, 0.0213, 0.4543], ["Ca", 0.3913, 0.4429, 0.7221], ["Ti", 0.3878, 0.2547, 0.3617], ["O", 0.4267, 0.3917, 0.8201], ["O", 0.7807, 0.1929, 0.547], ["O", 0.1801, 0.61, 0.4724], ["Ti", 0.7386, 0.7927, 0.5532], ["Ti", 0.0593, 0.2009, 0.7076], ["O", 0.6119, 0.0495, 0.6306], ["Ti", 0.678, 0.8768, 0.4018], ["Ti", 0.8233, 0.6813, 0.4557], ["O", 0.8333, 0.0206, 0.3519], ["Ti", 0.1427, 0.4793, 0.4217], ["O", 0.9099, 0.5632, 0.4729], ["O", 0.653, 0.0983, 0.8916], ["O", 0.4677, 0.6285, 0.6586], ["O", 0.1955, 0.129, 0.5441], ["O", 0.0754, 0.8555, 0.7511], ["O", 0.7443, 0.0716, 0.4386], ["Ti", 0.4426, 0.5378, 0.5944], ["O", 0.9577, 0.3461, 0.4532], ["O", 0.669, 0.5786, 0.2677], ["Ti", 0.5379, 0.038, 0.8278], ["O", 0.0449, 0.2531, 0.252], ["O", 0.4582, 0.3994, 0.6368], ["O", 0.4367, 0.3454, 0.4237], ["Ca", 0.01, 0.9734, 0.3794], ["O", 0.0747, 0.3246, 0.3605], ["O", 0.352, 0.9173, 0.5864], ["Ca", 0.38, 0.1803, 0.7885], ["O", 0.6746, 0.3051, 0.4508], ["Ti", 0.4094, 0.8206, 0.4157], ["Ca", 0.2541, 0.6173, 0.6552], ["O", 0.0999, 0.6613, 0.5859], ["O", 0.522, 0.8619, 0.8342], ["O", 0.7737, 0.8917, 0.2403], ["O", 0.6288, 0.0765, 0.7592], ["Ca", 0.6656, 0.4855, 0.8229], ["O", 0.0688, 0.3002, 0.8619], ["O", 0.3544, 0.5794, 0.7836], ["O", 0.533, 0.9106, 0.3647], ["Ca", 0.5884, 0.132, 0.383], ["Ti", 0.4202, 0.543, 0.8434], ["O", 0.2283, 0.5071, 0.2842], ["O", 0.8587, 0.7368, 0.5299], ["O", 0.8454, 0.3599, 0.7741], ["O", 0.9938, 0.1318, 0.4417], ["O", 0.187, 0.0882, 0.4405], ["Ca", 0.8589, 0.5443, 0.5665], ["Ti", 0.9858, 0.7196, 0.8146], ["O", 0.9842, 0.9973, 0.6924], ["O", 0.0432, 0.5497, 0.3831], ["Ca", 0.003, 0.0407, 0.5992], ["Ca", 0.85, 0.2071, 0.8393], ["Ca", 0.3106, 0.7446, 0.8756], ["O", 0.3293, 0.6139, 0.3869], ["Ca", 0.9151, 0.5102, 0.698], ["Ca", 0.5518, 0.0851, 0.538], ["O", 0.7879, 0.8198, 0.4355], ["Ti", 0.3884, 0.5879, 0.318], ["H", 0.9835, 0.1569, 0.2477], ["H", 0.7214, 0.9368, 0.2428], ["H", 0.4774, 0.6763, 0.223], ["H", 0.8933, 0.7284, 0.3334], ["H", 0.8976, 0.5976, 0.9069], ["H", 0.9382, 0.8405, 0.8858], ["H", 0.1269, 0.3554, 0.8913], ["H", 0.6626, 0.0251, 0.9068]]}, "definitions": "The barrier for holes is the channel's valence edge less the insulator's, and that for electrons is the insulator's conduction edge less the channel's. By our own rule, the glass's valence edge passes over one filled level for every 20 anions, which in oxides usually puts it 0.2 to 0.7 eV under the highest, and with nitrogen can put it further. Its conduction edge passes over up to as many empty levels that are spread over fewer than ten atoms.", "run_times": ["r²SCAN and HSE06 on the channel in our DFT code, 2 runs (3 to 12 atoms): 24 to 45 s each on 16 vCPUs (AMD EPYC, Intel Xeon).", "melt, quench and vibrations of the glass with PET-MAD, 6 runs (104 atoms): 1,650 to 1,858 s each on 4 vCPUs (AMD EPYC).", "r²SCAN relaxation of the glass in our DFT code, 6 runs (104 atoms): 216 to 1,390 s each on 16 vCPUs (AMD EPYC, Intel Xeon).", "levels of the glass in our DFT code, once with HSE06 and twice with dielectric-dependent PBE0, 6 runs (104 atoms): 281 to 527 s each on 16 vCPUs (AMD EPYC, Intel Xeon).", "melt and quench of the film with PET-MAD, 16 runs (142 atoms): 1,912 to 2,545 s each on 4 vCPUs (AMD EPYC).", "relaxation of the sheet on the film with PET-MAD and D3, 16 runs (178 atoms): 501 to 804 s each on 4 vCPUs (AMD EPYC).", "r²SCAN+rVV10 relaxation of the stack in our DFT code, 16 runs (178 atoms): 92 to 715 s each on 16 vCPUs (AMD EPYC, Intel Xeon)."]}